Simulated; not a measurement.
{"formula": "BaPd2S4", "space_group": "P2_1/m", "property": "Bader charges", "method": {"name": "r²SCAN, with Bader's analysis of the density", "program": "our DFT code", "known_error": "In our tests on over 100 crystals, our DFT code's and VASP's mean charges of an element differed by 0.01 e in the median, and by about 0.3 e at most, in perchlorates, where our DFT code's match a calculation with all the electrons."}, "notes": ["Sites are numbered by element in the order of the structure's list, and are given only where an element's atoms differ by 0.05 e or more.", "A Bader charge is not an oxidation state: in a salt it's usually smaller, and in an alloy it also counts how the atoms share the space.", "Our own script averages the atoms' charges, and gives any maximum of the density on a bond between two like atoms of a non-metal or metalloid to those atoms."], "values": {"mean_charges_e": {"Ba": 1.52, "Pd": 0.33, "S": -0.55}, "charges_of_unlike_sites_e": {"Pd1": 0.3, "Pd2": 0.37, "S1": -0.31, "S2": -0.65, "S3": -0.62}, "mean_basin_volumes_Å3": {"Ba": 26.7, "Pd": 19.4, "S": 23.0}}, "structure": {"cell": {"a": 6.752, "b": 6.819, "c": 7.27, "beta": 110.03}, "sites": [["Ba", "2e", 0.2851, 0.25, 0.4945], ["Pd", "2a", 0, 0, 0], ["Pd", "2e", 0.5172, 0.25, 0.0109], ["S", "2e", 0.0264, 0.25, 0.7877], ["S", "2e", 0.7964, 0.25, 0.5096], ["S", "4f", 0.3676, 0.0047, 0.1443]], "relaxed_in": "r²SCAN", "starting_structure": "a calculated one from the Materials Project"}, "ground_state": {"method": "r²SCAN", "program": "our DFT code", "energy_above_hull_meV_per_atom": 0, "magnetic_order": "none"}, "notes_on_the_results": {"notes": ["The remaining notes are on the crystal's structure and ground state.", "At its size, the gap in r²SCAN is typically 20 to 40% too narrow, by our tests, and can be under half the real one."]}, "run_times": {"this_property": ["Our DFT code, r²SCAN single point with Bader charges (14 atoms, 120 k-points): 16 s on 4 vCPUs (AMD EPYC)."]}}